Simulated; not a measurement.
{"material": "amorphous Si₂₅Sb₇Te₆₈", "family": "selector and phase-change alloys", "design": {"base": "Te", "second": "Sb", "second_percent": 7, "third": "Si", "third_percent": 25, "fourth": null, "fourth_percent": 0}, "nominal_atomic_percent": {"Sb": 7.0, "Si": 25.0, "Te": 68.0}, "method": "One cell of this glass, which learned potentials quenched from the melt and DFT then relaxed. One cell's values scatter about the glass's. The melts were cooled under a load, which was chosen to bring six trial glasses near their measured densities. So fast a quench leaves more disorder than a real glass has, and the composition may really crystallise or unmix. VASP then calculated the cells in r²SCAN+rVV10 at one k-point, without spin. A cell counts as relaxed if no force is over 0.15 eV/Å. A learned potential proposes how the ions follow a strain or a field, and directions in which it slides are pinned. That can leave one cell's modulus a fifth too high. The moduli are Voigt's averages, an upper bound. Neighbours are counted within 0.4 Å of the sum of their covalent radii but not across four-membered rings, and their means are over the atoms. The mean bond length averages each kind of bond's median. The formation energy is from the elements' crystals and molecules, whose runs had their own cutoff and k-meshes, with no correction. The electrons' responses are plain r²SCAN's. The spectrum is of independent electrons on a finer mesh, with the empty bands raised by HSE06's shift. Tauc's line is fitted where α is 100,000 to 400,000 per cm. The index is at 1550 nm, from that spectrum alone. The index leaves out the defects' absorption, below the Tauc gap or under 0.25 eV in r²SCAN. A nearly gapless cell's index can be a fifth from the others'.", "check_against_measurements": {"summary": "Against measurements on chalcogenide films and glasses, this method's mean error, and its root-mean-square error in a change, were: density 3% low and 4% (32 cases, and 1 with no value); Young's modulus 14% low and 20% (32 cases); index 7% high and 11% (18 cases); dielectric constant κ 4% high and 24% (8 cases, and 2 with no value); Tauc gap 22% low and 29% (27 cases). Over amorphous materials of all sorts, they were 1% high and 2% for 50 bond lengths, and 1% high and 13% for 53 coordination numbers. Between like materials the Tauc gap did no better than predicting no change. There were too few cases to judge dielectric constant κ. No formation energy or thermal conductivity was compared.", "properties": {"density": {"bar": "met", "least_change_taken_as_resolved": "10%"}, "Young's modulus": {"bar": "missed, with an error in a change of 20%, against a bar of 13% and 44% for predicting no change", "least_change_taken_as_resolved": "22%"}, "refractive index": {"bar": "missed, with an error in a change of 11%, against a bar of 3.5% and 22% for predicting no change", "least_change_taken_as_resolved": "13%"}, "mean bond length": {"bar": "missed, with an error in a change of 2.7% among films, against a bar of 2% and 22% for predicting no change", "least_change_taken_as_resolved": "4%"}, "mean coordination number": {"bar": "missed, with an error in a change of 13% (15% among films), against a bar of 10% and 69% for predicting no change", "least_change_taken_as_resolved": "17%"}}, "failed": {"Tauc gap, between like materials": "an error in a change of 29%, against a bar of 9% and 24% for predicting no change"}}, "atoms_in_the_cell": {"Sb": 8, "Si": 25, "Te": 69}, "density_g_per_cm3": 4.661, "youngs_modulus_gpa": 14.787, "mean_coordination": 2.608, "mean_bond_length_angstrom": 2.615, "formation_energy_ev_per_atom": 0.018, "bulk_modulus_gpa": 12.304, "shear_modulus_gpa": 5.689, "failures": [], "structure_from_the_learned_potential": {"cubic_cell_side_angstrom": 15.429, "positions_angstrom": {"Sb": [[4.452, 9.272, 0.819], [1.828, 12.648, 5.562], [15.001, 15.016, 10.709], [14.35, 15.364, 6.986], [6.612, 1.705, 14.106], [4.267, 4.66, 4.735], [7.046, 11.024, 10.376], [10.672, 13.936, 7.033]], "Si": [[9.193, 11.174, 4.82], [7.776, 6.536, 9.926], [14.063, 11.007, 1.033], [1.988, 1.531, 8.393], [6.343, 7.703, 13.114], [13.872, 8.091, 8.427], [6.773, 14.044, 12.218], [10.171, 6.227, 2.536], [12.018, 3.199, 2.071], [3.886, 10.054, 4.425], [10.328, 0.979, 15.329], [1.512, 8.67, 10.17], [9.949, 4.306, 7.854], [10.078, 9.277, 8.145], [0.843, 3.531, 3.065], [1.333, 1.975, 4.748], [14.929, 13.356, 13.544], [4.281, 8.744, 12.464], [10.46, 2.037, 7.844], [5.488, 11.75, 4.431], [11.643, 4.319, 15.423], [12.297, 11.134, 14.939], [4.832, 4.517, 11.559], [13.051, 7.675, 0.335], [2.631, 7.213, 13.159]], "Te": [[7.829, 4.658, 6.458], [12.316, 7.519, 2.729], [3.685, 13.104, 1.477], [0.522, 8.39, 12.459], [1.783, 5.679, 3.947], [6.235, 12.06, 2.035], [8.393, 0.625, 12.095], [8.389, 8.238, 11.722], [13.715, 5.512, 14.619], [8.345, 7.477, 3.734], [3.831, 10.757, 13.873], [9.596, 5.767, 0.131], [4.429, 2.153, 8.157], [9.694, 13.514, 4.235], [5.084, 2.108, 10.95], [10.204, 3.948, 3.656], [11.609, 0.992, 5.848], [7.096, 10.981, 6.192], [13.87, 4.038, 3.572], [11.283, 8.887, 14.428], [1.376, 13.159, 11.872], [7.047, 8.524, 15.362], [15.214, 10.146, 9.072], [13.298, 12.77, 6.907], [8.987, 9.965, 2.596], [5.462, 4.401, 2.176], [1.868, 6.645, 8.732], [11.928, 1.776, 9.859], [8.021, 7.783, 7.736], [7.609, 1.956, 5.733], [10.079, 14.287, 13.986], [11.089, 2.679, 13.614], [8.171, 1.584, 1.042], [3.789, 9.768, 10.172], [3.041, 6.878, 0.168], [7.906, 11.906, 12.898], [1.597, 14.442, 8.108], [0.014, 15.286, 4.315], [9.576, 11.519, 9.199], [11.064, 9.814, 5.902], [5.184, 14.715, 14.077], [4.407, 13.759, 5.491], [5.777, 13.608, 9.983], [11.041, 14.607, 10.081], [13.881, 7.587, 5.936], [1.017, 1.999, 10.648], [11.694, 8.164, 9.711], [13.253, 11.666, 12.705], [4.052, 2.287, 1.158], [15.111, 9.907, 4.861], [10.822, 12.675, 0.83], [8.302, 0.679, 8.106], [0.52, 2.993, 6.916], [12.264, 4.91, 7.263], [2.454, 4.822, 12.333], [4.854, 7.935, 3.735], [3.841, 1.801, 4.99], [6.391, 5.164, 13.43], [9.3, 4.58, 10.309], [5.295, 6.129, 9.668], [15.269, 8.847, 0.648], [2.133, 11.171, 2.835], [15.404, 13.102, 0.586], [2.725, 10.088, 6.616], [1.439, 3.051, 0.658], [13.246, 11.432, 3.406], [14.716, 5.867, 9.321], [14.111, 0.286, 13.323], [12.103, 0.714, 1.685]]}}, "structure_relaxed_by_dft": {"cubic_cell_side_angstrom": 15.513, "positions_angstrom": {"Sb": [[4.407, 9.297, 0.814], [1.97, 12.84, 5.602], [14.994, 15.128, 10.672], [14.489, 15.472, 7.034], [6.671, 1.75, 14.138], [4.278, 4.778, 4.796], [7.08, 11.066, 10.37], [10.802, 13.975, 7.089]], "Si": [[9.335, 11.21, 4.78], [7.837, 6.592, 9.99], [14.209, 11.038, 0.994], [1.988, 1.619, 8.456], [6.312, 7.717, 13.186], [13.944, 8.223, 8.369], [6.855, 14.096, 12.292], [10.302, 6.294, 2.634], [12.096, 3.189, 2.12], [4.001, 10.181, 4.497], [10.291, 0.965, 15.508], [1.451, 8.639, 10.206], [9.873, 4.269, 7.859], [10.099, 9.299, 8.104], [0.836, 3.566, 3.074], [1.334, 2.054, 4.78], [14.958, 13.437, 13.546], [4.242, 8.759, 12.53], [10.351, 1.979, 7.922], [5.606, 11.862, 4.472], [11.705, 4.32, 0.055], [12.405, 11.139, 15.034], [4.864, 4.555, 11.649], [13.152, 7.687, 0.353], [2.608, 7.246, 13.233]], "Te": [[7.736, 4.618, 6.477], [12.477, 7.535, 2.764], [3.843, 13.198, 1.458], [0.452, 8.36, 12.496], [1.787, 5.734, 3.911], [6.338, 12.031, 2.033], [8.493, 0.571, 12.202], [8.402, 8.261, 11.841], [13.77, 5.505, 14.725], [8.453, 7.532, 3.798], [3.813, 10.781, 13.933], [9.67, 5.783, 0.247], [4.441, 2.248, 8.28], [9.895, 13.568, 4.252], [5.009, 2.122, 11.061], [10.308, 3.989, 3.754], [11.656, 0.996, 5.969], [7.261, 11.127, 6.21], [13.931, 3.991, 3.644], [11.37, 8.9, 14.535], [1.286, 13.259, 11.837], [7.003, 8.545, 15.448], [15.266, 10.222, 9.171], [13.44, 12.861, 6.985], [9.096, 9.974, 2.564], [5.476, 4.468, 2.201], [1.793, 6.61, 8.734], [11.789, 1.7, 9.992], [8.023, 7.83, 7.783], [7.673, 1.93, 5.652], [10.016, 14.29, 14.26], [11.089, 2.666, 13.786], [8.141, 1.727, 1.069], [3.736, 9.745, 10.244], [3.054, 6.858, 0.146], [7.93, 11.896, 12.911], [1.651, 14.592, 8.162], [0.049, 15.42, 4.348], [9.676, 11.507, 9.262], [11.191, 9.884, 5.921], [5.275, 14.804, 14.137], [4.587, 13.905, 5.518], [5.864, 13.665, 10.028], [11.078, 14.563, 10.138], [14.189, 7.76, 5.898], [0.986, 1.999, 10.731], [11.72, 8.105, 9.613], [13.256, 11.739, 12.772], [4.094, 2.28, 1.322], [15.314, 10.07, 4.865], [10.987, 12.695, 0.936], [8.186, 0.654, 8.063], [0.481, 3.039, 6.96], [12.048, 5.115, 7.027], [2.474, 4.877, 12.362], [4.934, 8.057, 3.743], [3.842, 1.958, 5.096], [6.417, 5.175, 13.533], [9.337, 4.59, 10.336], [5.353, 6.145, 9.735], [15.391, 8.844, 0.639], [2.273, 11.323, 2.888], [0.042, 13.117, 0.459], [2.82, 10.272, 6.695], [1.456, 2.969, 0.704], [13.423, 11.541, 3.376], [14.678, 5.944, 9.235], [14.095, 0.265, 13.319], [12.102, 0.693, 1.752]]}}, "run_times": ["melt and quench on a learned NEP in LAMMPS, and an anneal on PET-MAD-S 1.6, 6 runs (98 to 102 atoms): 596 to 817 s each on 4 vCPUs (AMD EPYC, Intel Xeon).", "r²SCAN+rVV10 relaxation in VASP, 6 runs (98 to 102 atoms): 779 to 1,560 s each on 16 vCPUs (AMD EPYC, Intel Xeon).", "r²SCAN response to a field in VASP, 4 runs (98 to 102 atoms): 1,437 to 4,308 s each on 16 vCPUs (AMD EPYC, Intel Xeon).", "r²SCAN+rVV10 force constants in VASP, 4 runs (98 to 102 atoms): 568 to 947 s each on 16 vCPUs (AMD EPYC, Intel Xeon).", "r²SCAN+rVV10 elastic constants in VASP, 6 runs (98 to 102 atoms): 904 to 3,047 s each on 16 vCPUs (AMD EPYC, Intel Xeon).", "HSE06 levels in VASP, 4 runs (98 to 102 atoms): 179 to 633 s each on 16 vCPUs (AMD EPYC, Intel Xeon).", "r²SCAN optical spectrum in VASP, 4 runs (98 to 102 atoms): 420 to 823 s each on 16 vCPUs (AMD EPYC, Intel Xeon)."]}